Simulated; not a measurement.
{"property": "binding of a point defect to a dislocation", "host": "InP", "host_structure": "zinc-blende", "dislocation": "30° Shockley partial", "burgers_vector": "1/6⟨112⟩, 2.41 Å long", "line": "⟨110⟩", "glide_plane": "{111}", "core": "P core", "form": "glide set, with its core atoms paired along the line", "defect": "Se in place of P", "series": ["Substitutes for P, and its vacancy, at the 30° Shockley partial (P core) in InP, by defect", "Se in place of P at the dislocations of InP, by dislocation"], "definition": "The defect's energy in the perfect crystal less that at its best place found at the core, each over the same cell without it, so that a positive value means attraction. The defect is defined by the atoms added and removed, and may take any shape. The main value has the Fermi level at the middle of each method's own gap, and on each side the charge that HSE06 makes stable there, among those found. The cores' own bands keep their filling.", "cell": "A periodic cell of 576 atoms, 16.7 Å long along the line, has two straight dislocations of opposite sign, joined by a ribbon of intrinsic stacking fault. Each lies 20 Å from the nearest other, and the cell was strained to cancel its mean stress, except along the line. The two cores are chemically unlike, and can carry opposite charges, which shifts each one's electrostatic potential. One dislocation takes the defect.", "method": "Plane-wave PAW DFT in our DFT code, at 0 K, with no vibrations or spin–orbit coupling. Every run has a cutoff of 330 eV (the middle of its fade, and below the program's default for many elements) and Gaussian smearing of 0.01 eV. r²SCAN relaxed the structures, at its own lattice. The values in HSE06 and a dielectric-dependent r²SCAN hybrid (10.3% exact exchange, which is 1/ε∞ in r²SCAN) are single points on those. Each supercell's energy follows our DFT code's search for lower electronic states, magnetic ones included. The reference is a perfect supercell of 576 atoms with the same length along the line. Forces are under 0.02 eV/Å, at the k-point (¼, ¼, ¼). Charged cells have Kumagai and Oba's correction, with r²SCAN's static permittivity (a mean of 12.7), and the two cells are aligned by the potential at the atoms farthest from the cores. A charge counts only where our own test finds its carriers bound to the defect, and not spread through the cell or along a core. A carrier that only a hybrid's own relaxation would trap is missed.", "search": "At the core the learned potential PET-MAD made 64 relaxations, from unlike sites and from random leaps. At each charge of the main search another learned potential relaxed 44 starts. DFT relaxed 26 structures: the lowest of those and some sites picked for their strain or bonding, and at other charges its own lowest and some with a bond opened, and some for their likeness to the crystal's best. The perfect crystal was searched likewise, with 4 in DFT.", "known_errors": "This kind of calculation missed its small check against measurements. In Si, r²SCAN binds neutral O 44% and neutral B 90% more strongly than measured, and neutral Au 53% more weakly, though measurements average over sites. A weaker check of sites, mostly against images of nitride alloys, passed with 9 of 10: in eight cases in GaN, AlN and diamond (four from one experiment) r²SCAN puts the solute on the observed side of the core, as its size alone would, and in GaN it picks the dislocation that gathers more Al, but not the one that gathers more Mg. Binding energies in other hosts, and the charge levels, are unchecked. In 15 repeats, a cell with 1.8 times the atoms changed r²SCAN's binding by 0.025 eV (3%) on average, and by up to 0.08 eV (20%) for a charged dopant in GaAs. In 5, a longer line changed it by 0.016 eV (1%) on average. In 29 random cases, two searches from different seeds, one twice as wide and neither with exchanges of atoms, gave main values within 0.05 eV in 25. For a vacancy and an interstitial in SiC they differed by 0.6 and 0.7 eV (19 and 66%). In 6 cases the energy at some charge differed by over 0.1 eV, so the other charges and the levels are less sure. On 67 bindings in 14 semiconductors, r²SCAN in VASP differed by 0.024 eV (2%) on average, and at most by 0.18 eV (43%), for Cu in InP. That leaves out five in which VASP ended in another spin state, and those in which it gave no value. In 58 tests of r²SCAN, PBEsol and RPBE on small cells, these settings gave forces within 0.5% of those at 600 eV with the default cores.", "doubts": ["A charged defect's binding here includes the electrostatic potential of a charged line, which depends on the distance to the other core, and in a real crystal on its screening.", "Some of these results are doubtful; see the notes after them."], "charge": {"at_the_core": 1, "in_the_perfect_crystal": 1}, "binding_energy_eV": {"r²SCAN": -0.03, "HSE06": -0.04, "dielectric-dependent r²SCAN hybrid": -0.04}, "agreement": "At least one is within 0.03 eV of zero, so the sign is unsure. They span 0.01 eV, or 27% of their mean size.", "by_charge": {"+1": {"r²SCAN at the core": "4 In at 2.73–2.83 Å, 0.0 μB", "r²SCAN in the perfect crystal": "4 In at 2.73 Å, 0.0 μB", "binding_eV": {"r²SCAN": -0.03, "HSE06": -0.04}}, "0": {"r²SCAN at the core": "4 In at 2.73–2.81 Å, 1.0 μB, and metastable, as freeing carriers to a band gains 0.23 eV", "r²SCAN in the perfect crystal": "leaves electrons in a band"}, "−1": {"r²SCAN at the core": "3 In at 2.61–2.64 Å, 0.0 μB", "r²SCAN in the perfect crystal": "leaves electrons in a band"}, "−3": {"r²SCAN at the core": "3 In at 2.61–2.67 Å, 0.0 μB, but not stable while the clean core is neutral, so the core itself may hold these carriers", "r²SCAN in the perfect crystal": "not calculated"}}, "charge_levels": {"about": "Transitions between the charges that count, in eV above the perfect crystal's valence edge, so with no shallow, hydrogen-like ones. HSE06 has only the charges that r²SCAN makes stable in or near its gap, at the core or in the crystal. The core's are given only within the window in which the clean core stays neutral, as judged by the clean array's bands and by opening a bond to trap two carriers.", "r²SCAN": {"crystal's_gap": 1.03, "in_the_perfect_crystal": "none found", "window": [0.49, 0.99], "at_the_core": "none found", "binding_eV_with_the_Fermi_level_at_the_window's_ends": [0.03, 1.03]}, "HSE06": {"crystal's_gap": 1.36, "in_the_perfect_crystal": "none found", "window": [0.55, 1.29], "at_the_core": {"+1/−1": 0.74}, "binding_eV_with_the_Fermi_level_at_the_window's_ends": [-0.04, 1.06]}}, "by_place": {"about": "r²SCAN's binding at each unlike place that it relaxed, with the charge +1 there and in the perfect crystal. It leaves out 1 where the defect didn't hold that charge or the other dislocation changed, which may be lower.", "columns": ["x from the core's middle (Å)", "y", "the clean site's volume (% over the crystal's)", "nearest atoms", "binding (eV)"], "rows": [[10.1, 9.9, 0.0, "4 In at 2.73–2.74 Å", 0.0, "between the dislocations"], [-2.1, 3.0, 3.3, "4 In at 2.73–2.83 Å", -0.03], [-2.0, 3.0, 5.9, "4 In at 2.76–2.81 Å", -0.05], [4.5, -3.8, -1.3, "4 In at 2.72–2.73 Å", -0.07], [4.5, -3.8, -1.2, "4 In at 2.71–2.74 Å", -0.08], [1.7, 3.0, 4.6, "4 In at 2.68–2.90 Å", -0.08], [1.0, -4.0, -5.0, "4 In at 2.67–2.72 Å", -0.09], [-0.2, -0.5, -3.5, "1 P + 2 In at 2.34–2.81 Å", -0.65]]}, "structures_in_r²SCAN": {"about": "Of the main states. Atoms are given in Å from the guest, with z along the line, and at the core y normal to {111}. The crystal's nearest neighbours are 2.56 Å apart. A Löwdin charge depends on its basis, and suits only a comparison of the two places.", "clean_core": {"period_ang": 8.35, "in_8.35_ang_of_line": {"rings_of_3_4_5_or_7_atoms": {"5": 3}, "atoms_without_their_four_usual_neighbours": {"P bonded to 3 In and 1 P": 2}}, "shortest_and_longest_bonds_ang": {"In–P": [2.51, 2.68], "P–P": [2.24, 2.24]}, "least_and_greatest_bond_angle_deg": [89, 127]}, "at_the_core": {"ang_from_the_core's_middle": 3.7, "side": "away from the extra half-plane (stretched)", "clean_site's_Voronoi_volume_percent_over_the_crystal's": 3.3, "clean_site's_neighbours": {"In": 4}, "electron's_potential_energy_at_the_clean_site_over_the_far_atoms'_eV": -0.15, "nearest_atoms": "4 In at 2.73–2.83 Å", "ang_off_its_site": 0.02, "host_atoms_that_moved_over_0.3_bonds": 0, "Lowdin_charge_e": -0.21, "moment_added_to_the_cell_muB": 0.0, "charge_correction_eV": 0.06, "atoms": ["Se 0.00 0.00 0.00", "In -1.31 0.93 2.21", "In -0.46 -2.69 -0.38", "In -1.32 0.89 -2.25", "In 2.66 0.87 0.41", "P 1.84 -3.58 0.17", "P 3.74 -0.07 -1.66", "P -1.17 3.42 -1.99", "P -1.72 -3.40 1.67", "P 0.04 -0.04 4.17", "P 0.04 -0.04 -4.22", "P 2.48 3.40 0.34", "P -3.71 0.04 2.02", "P -1.18 3.46 2.20", "P -3.70 0.01 -2.17", "In -0.27 -2.54 3.59", "P -1.40 -3.41 -2.63", "P 3.82 -0.04 2.55"]}, "in_the_perfect_crystal": {"nearest_atoms": "4 In at 2.73 Å", "ang_off_its_site": 0.0, "host_atoms_that_moved_over_0.3_bonds": 0, "Lowdin_charge_e": -0.18, "moment_added_to_the_cell_muB": 0.0, "charge_correction_eV": 0.06, "atoms": ["Se 0.00 0.00 0.00", "In -1.29 0.91 2.23", "In -1.29 0.91 -2.23", "In 2.58 0.91 0.00", "In 0.00 -2.73 0.00", "P 0.01 -0.01 -4.19", "P 0.01 -0.01 4.20", "P 1.22 -3.42 -2.11", "P -1.21 3.44 -2.09", "P 3.63 -0.01 -2.11", "P 3.63 -0.01 2.11", "P -3.64 -0.01 2.09", "P -2.44 -3.42 0.00", "P -3.64 -0.01 -2.09", "P 2.41 3.44 0.00", "P 1.22 -3.42 2.11", "P -1.21 3.44 2.09"]}}, "notes_on_the_results": {"doubts": ["At the main charge, a state 0.47 eV lower in r²SCAN was set aside, as the other dislocation's bonds had changed in it.", "The defect is hardly bound or is repelled, so the value is only that of the best place tried, 4 Å from the core's middle, and would tend to zero farther out."]}, "run_times": ["r²SCAN relaxation of the host alone in the dipole's cell, with a search for lower electronic states, in our DFT code (576 atoms): 53 s on one H100.", "a search of a defect's sites and shapes, with the learned potential PET-MAD, 2 runs (576 atoms): 199 to 279 s each on 16 vCPUs (AMD EPYC).", "r²SCAN relaxation of the defect in the dipole's cell, with a search for lower electronic states, in our DFT code, 26 runs (576 atoms): 54 to 183 s each on one H100.", "relaxations with a learned potential, and not DFT, 7 runs (576 atoms): 3 to 10 s each on one shared H100.", "r²SCAN relaxation of the host after the guest has left, in the dipole's cell, with a search for lower electronic states, in our DFT code, 4 runs (576 atoms): 86 to 93 s each on one H100.", "HSE06 single point of the defect in the dipole's cell, with a search for lower electronic states, in our DFT code, 3 runs (576 atoms): 145 to 148 s each on one H100.", "HSE06 single point of the host alone in the dipole's cell, with a search for lower electronic states, in our DFT code (576 atoms): 116 s on one H100.", "r²SCAN relaxation of carriers that the clean core traps, in the dipole's cell, with a search for lower electronic states, in our DFT code, 2 runs (576 atoms): 64 to 370 s each on one H200.", "HSE06 single point of carriers that the clean core traps, in the dipole's cell, with a search for lower electronic states, in our DFT code (576 atoms): 123 s on one H100.", "dielectric-dependent r²SCAN hybrid single point of the defect in the dipole's cell, with a search for lower electronic states, in our DFT code (576 atoms): 183 s on one H100.", "dielectric-dependent r²SCAN hybrid single point of the host alone in the dipole's cell, with a search for lower electronic states, in our DFT code (576 atoms): 146 s on one H200.", "r²SCAN relaxation of the host alone in the perfect supercell, with a search for lower electronic states, in our DFT code (576 atoms): 46 s on one H100.", "r²SCAN relaxation of the defect in the perfect supercell, with a search for lower electronic states, in our DFT code, 4 runs (576 atoms): 55 to 66 s each on one H100.", "HSE06 single point of the defect in the perfect supercell, with a search for lower electronic states, in our DFT code (576 atoms): 143 s on one H100.", "HSE06 single point of the host alone in the perfect supercell, with a search for lower electronic states, in our DFT code (576 atoms): 111 s on one H200.", "dielectric-dependent r²SCAN hybrid single point of the defect in the perfect supercell, with a search for lower electronic states, in our DFT code (576 atoms): 184 s on one H100.", "dielectric-dependent r²SCAN hybrid single point of the host alone in the perfect supercell, with a search for lower electronic states, in our DFT code (576 atoms): 148 s on one H200."]}